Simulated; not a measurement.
{"material": "MoO₃ on PtO₂", "family": "stacked monolayers of unlike semiconductors", "design": {"first": "PtO2", "second": "MoO3"}, "what": "The band offsets of one monolayer on another. The barrier for an electron is the second sheet's conduction edge less the first's, and for a hole the first's valence edge less the second's. Where a sheet's two faces are of different elements, the one named last faces the other sheet. A polar sheet's free structure may be given either way up. No sheet's stability was tested. Structures are Cartesian, in Å.", "method": "The programs are VASP 6.6.1 (our patched build r9) and our DFT code, both without spin polarisation. Each free sheet is relaxed in r²SCAN+rVV10 in VASP, within its structure type, after a rough relaxation in PBEsol. Its band edges against the vacuum are from HSE06 in VASP, plus a shift by spin–orbit coupling. Its r²SCAN edges, which are given for comparison, are also VASP's, without the coupling. The free sheet of PtO₂ has VASP's harder PAW datasets O_h and Pt_sv_GW, in our patched build r10, with cutoffs of 1,100 eV for its relaxation and 800 eV for its bands. For PtO₂, the spin–orbit shift is from r²SCAN in VASP. For MoO₃, the spin–orbit shift is from r²SCAN in VASP. A slightly strained common cell gives the spacing, the binding and the dipole that joining makes, which is added to the offsets. The cell is fitted to PtO₂ as relaxed with VASP's standard PAW datasets O and Pt, which VASP also uses for the stack. The stack is relaxed in r²SCAN+rVV10 in VASP, with no dipole correction, and then in our DFT code, with a dipole correction, to forces of 0.03 eV/Å. Its binding and dipole are from single points in r²SCAN+rVV10 in our DFT code, with a dipole correction and without spin–orbit coupling. The common cell stands for a twisted or incommensurate stack, on which the spacing and binding depend. The sheets' mixing of states and screening of each other are left out, as are excitons, and an alloy is one ordered cell. The check against measurements used only VASP, with spin–orbit shifts from r²SCAN, so the steps in our DFT code and the harder datasets are untested against measurement.", "check_against_measurements": {"summary": "No barrier for electrons was scored against a measurement in this family. Five between dichalcogenides of Mo, W or Pt were missed by 0.07 eV on average (Baranowski 2017, Li 2021, Catanzaro 2023, Zhao 2024, Zhang 2025). The one that was found for another sheet, from MoS₂ into BN, is converted from two measurements for holes that disagree (Xing 2020, Huberich 2026), and the calculation is 1.3 eV under their mean. The barrier for holes failed its check, mostly through doubtful measurements that it missed by up to 2.8 eV, as from WSe₂ into SnS₂ (Zribi 2019). It was 0.4 to 0.5 eV too small into BN from three dichalcogenides (Ulstrup 2019, Sushko 2020, Magorrian 2022), and 0.4 too large from MoSe₂ into PbI₂ (Xiao 2020). From WS₂ into GaS it is 0.97 eV, against 0.58 for stoichiometric GaS and 0.92 for a sulphur-poor film (Lu 2021). The least change below is a guess from those misses. No binding energy was checked.", "properties": {"barrier for electrons": {"bar": "unchecked", "least_change_taken_as_resolved": "0.6 eV"}}, "failed": {"barrier for holes": "an error in a change of 1.12 eV, against a bar of 0.35 and 1.07 for predicting no change, mostly through three doubtful measurements among nine"}}, "first": {"name": "PtO2", "formula": "PtO2", "structure_type": "octahedra, like CdI₂", "edges_against_the_facing_vacuum_eV": {"r2SCAN": {"valence": -7.298, "conduction": -5.162}, "HSE06": {"valence": -8.283, "conduction": -4.818}, "HSE06_with_spin_orbit_shift": {"valence": -8.257, "conduction": -4.794}}, "edges_in_this_cell's_zone": ["0.32 Å⁻¹ from Γ", "0.78 Å⁻¹ from Γ"], "gap_eV": 3.463, "least_direct_gap_eV": 3.886, "vacuum_rise_from_far_to_facing_side_eV": -0.0, "before_relaxing": {"symbols": ["O", "Pt", "O"], "cell": [[2.8886, 0.0, 0.0], [-1.4443, 2.501601, 0.0], [0.0, 0.0, 16.279529]], "positions": [[-0.0, 1.667734, 7.0], [0.0, 0.0, 8.139765], [1.4443, 0.833867, 9.279529]]}, "relaxed": {"symbols": ["O", "Pt", "O"], "cell": [[3.106927, 0.0, 0.0], [-1.553464, 2.690678, 0.0], [0.0, 0.0, 15.89357]], "positions": [[-0.0, 1.793785, 7.0], [-0.0, 0.0, 7.946785], [1.553464, 0.896893, 8.89357]]}}, "second": {"name": "MoO3", "formula": "MoO3", "structure_type": "a double layer of distorted octahedra, as in α-MoO₃", "edges_against_the_facing_vacuum_eV": {"r2SCAN": {"valence": -8.872, "conduction": -6.752}, "HSE06": {"valence": -9.577, "conduction": -6.537}, "HSE06_with_spin_orbit_shift": {"valence": -9.576, "conduction": -6.539}}, "edges_in_this_cell's_zone": ["1.18 Å⁻¹ from Γ", "Γ"], "gap_eV": 3.037, "least_direct_gap_eV": 4.009, "vacuum_rise_from_far_to_facing_side_eV": 0.0, "before_relaxing": {"symbols": ["Mo", "O", "Mo", "O", "O", "O", "O", "O"], "cell": [[3.697, 0.0, 0.0], [0.0, 3.962, 0.0], [0.0, 0.0, 20.131664]], "positions": [[2.77275, 0.33677, 8.661814], [0.92425, 0.007528, 9.180178], [0.92425, 3.62523, 11.46985], [2.77275, 2.064598, 8.844766], [2.77275, 3.954472, 10.951486], [2.77275, 0.137878, 7.0], [0.92425, 1.897402, 11.286898], [0.92425, 3.824122, 13.131664]]}, "relaxed": {"symbols": ["Mo", "O", "Mo", "O", "O", "O", "O", "O"], "cell": [[3.667456, 0.0, 0.0], [0.0, 3.869042, 0.0], [0.0, 0.0, 20.28206]], "positions": [[2.750592, 0.274775, 8.664203], [0.916864, -0.008938, 9.208297], [0.916864, 3.594267, 11.617857], [2.750592, 2.016158, 8.907347], [2.750592, 3.877981, 11.073763], [2.750592, 0.137894, 7.0], [0.916864, 1.852884, 11.374713], [0.916864, 3.731148, 13.28206]]}}, "alignment": "type II, with electrons in MoO₃ and holes in PtO₂, 1.70 eV apart", "barriers_from_first_into_second_eV": {"electron": -1.762, "hole": 1.336}, "stack": {"principal_strains": [[0.0128, -0.0002], [0.0036, -0.0092]], "spacing_A": 2.539, "rigid_binding_meV_per_A2": 10.91, "rise_of_second_sheet_by_the_dipole_eV": -0.018, "before_relaxing": {"symbols": ["O", "Pt", "O", "O", "Pt", "O", "O", "Pt", "O", "O", "Pt", "O", "O", "Pt", "O", "O", "Pt", "O", "O", "Pt", "O", "O", "Pt", "O", "O", "Pt", "O", "O", "Pt", "O", "O", "Pt", "O", "O", "Pt", "O", "O", "Pt", "O", "O", "Pt", "O", "O", "Pt", "O", "O", "Pt", "O", "O", "Pt", "O", "O", "Pt", "O", "O", "Pt", "O", "O", "Pt", "O", "Mo", "O", "Mo", "O", "O", "O", "O", "O", "Mo", "O", "Mo", "O", "O", "O", "O", "O", "Mo", "O", "Mo", "O", "O", "O", "O", "O", "Mo", "O", "Mo", "O", "O", "O", "O", "O", "Mo", "O", "Mo", "O", "O", "O", "O", "O", "Mo", "O", "Mo", "O", "O", "O", "O", "O", "Mo", "O", "Mo", "O", "O", "O", "O", "O", "Mo", "O", "Mo", "O", "O", "O", "O", "O", "Mo", "O", "Mo", "O", "O", "O", "O", "O", "Mo", "O", "Mo", "O", "O", "O", "O", "O", "Mo", "O", "Mo", "O", "O", "O", "O", "O", "Mo", "O", "Mo", "O", "O", "O", "O", "O"], "cell": [[10.900814, 0.0, 0.0], [0.0, 15.531186, 0.0], [0.0, 0.0, 24.878411]], "positions": [[6.358808, 1.553119, 7.0], [8.17561, 1.553119, 7.948176], [7.267209, 3.106237, 8.896351], [3.633605, 0.0, 7.0], [5.450407, 0.0, 7.948176], [4.542005, 1.553119, 8.896351], [6.358808, 4.659356, 7.0], [8.17561, 4.659356, 7.948176], [7.267209, 6.212474, 8.896351], [3.633605, 3.106237, 7.0], [5.450407, 3.106237, 7.948176], [4.542005, 4.659356, 8.896351], [0.908401, 1.553119, 7.0], [2.725203, 1.553119, 7.948176], [1.816802, 3.106237, 8.896351], [9.084012, 0.0, 7.0], [0.0, 0.0, 7.948176], [9.992412, 1.553119, 8.896351], [6.358808, 7.765593, 7.0], [8.17561, 7.765593, 7.948176], [7.267209, 9.318712, 8.896351], [3.633605, 6.212474, 7.0], [5.450407, 6.212474, 7.948176], [4.542005, 7.765593, 8.896351], [0.908401, 4.659356, 7.0], [2.725203, 4.659356, 7.948176], [1.816802, 6.212474, 8.896351], [9.084012, 3.106237, 7.0], [0.0, 3.106237, 7.948176], [9.992412, 4.659356, 8.896351], [6.358808, 10.87183, 7.0], [8.17561, 10.87183, 7.948176], [7.267209, 12.424949, 8.896351], [3.633605, 9.318712, 7.0], [5.450407, 9.318712, 7.948176], [4.542005, 10.87183, 8.896351], [0.908401, 7.765593, 7.0], [2.725203, 7.765593, 7.948176], [1.816802, 9.318712, 8.896351], [9.084012, 6.212474, 7.0], [0.0, 6.212474, 7.948176], [9.992412, 7.765593, 8.896351], [6.358808, 13.978067, 7.0], [8.17561, 13.978067, 7.948176], [7.267209, 0.0, 8.896351], [3.633605, 12.424949, 7.0], [5.450407, 12.424949, 7.948176], [4.542005, 13.978067, 8.896351], [0.908401, 10.87183, 7.0], [2.725203, 10.87183, 7.948176], [1.816802, 12.424949, 8.896351], [9.084012, 9.318712, 7.0], [0.0, 9.318712, 7.948176], [9.992412, 10.87183, 8.896351], [0.908401, 13.978067, 7.0], [2.725203, 13.978067, 7.948176], [1.816802, 0.0, 8.896351], [9.084012, 12.424949, 7.0], [0.0, 12.424949, 7.948176], [9.992412, 13.978067, 8.896351], [3.035203, 0.445752, 16.214208], [1.218401, 15.692216, 15.670114], [1.218401, 3.777045, 13.260554], [3.035203, 2.193325, 15.971064], [3.035203, 4.061767, 13.804648], [3.035203, 0.308384, 17.878411], [1.218401, 2.029471, 13.503698], [1.218401, 3.914412, 11.596351], [3.035203, 4.328548, 16.214208], [1.218401, 4.043827, 15.670114], [1.218401, 7.659841, 13.260554], [3.035203, 6.076122, 15.971064], [3.035203, 7.944564, 13.804648], [3.035203, 4.191181, 17.878411], [1.218401, 5.912268, 13.503698], [1.218401, 7.797209, 11.596351], [3.035203, 8.211345, 16.214208], [1.218401, 7.926623, 15.670114], [1.218401, 11.542638, 13.260554], [3.035203, 9.958919, 15.971064], [3.035203, 11.82736, 13.804648], [3.035203, 8.073977, 17.878411], [1.218401, 9.795064, 13.503698], [1.218401, 11.680005, 11.596351], [3.035203, 12.094141, 16.214208], [1.218401, 11.80942, 15.670114], [1.218401, 15.425434, 13.260554], [3.035203, 13.841715, 15.971064], [3.035203, 0.178971, 13.804648], [3.035203, 11.956774, 17.878411], [1.218401, 13.677861, 13.503698], [1.218401, 15.562802, 11.596351], [6.668808, 0.445752, 16.214208], [4.852006, 15.692216, 15.670114], [4.852006, 3.777045, 13.260554], [6.668808, 2.193325, 15.971064], [6.668808, 4.061767, 13.804648], [6.668808, 0.308384, 17.878411], [4.852006, 2.029471, 13.503698], [4.852006, 3.914412, 11.596351], [6.668808, 4.328548, 16.214208], [4.852006, 4.043827, 15.670114], [4.852006, 7.659841, 13.260554], [6.668808, 6.076122, 15.971064], [6.668808, 7.944564, 13.804648], [6.668808, 4.191181, 17.878411], [4.852006, 5.912268, 13.503698], [4.852006, 7.797209, 11.596351], [6.668808, 8.211345, 16.214208], [4.852006, 7.926623, 15.670114], [4.852006, 11.542638, 13.260554], [6.668808, 9.958919, 15.971064], [6.668808, 11.82736, 13.804648], [6.668808, 8.073977, 17.878411], [4.852006, 9.795064, 13.503698], [4.852006, 11.680005, 11.596351], [6.668808, 12.094141, 16.214208], [4.852006, 11.80942, 15.670114], [4.852006, 15.425434, 13.260554], [6.668808, 13.841715, 15.971064], [6.668808, 0.178971, 13.804648], [6.668808, 11.956774, 17.878411], [4.852006, 13.677861, 13.503698], [4.852006, 15.562802, 11.596351], [10.302412, 0.445752, 16.214208], [8.48561, 15.692216, 15.670114], [8.48561, 3.777045, 13.260554], [10.302412, 2.193325, 15.971064], [10.302412, 4.061767, 13.804648], [10.302412, 0.308384, 17.878411], [8.48561, 2.029471, 13.503698], [8.48561, 3.914412, 11.596351], [10.302412, 4.328548, 16.214208], [8.48561, 4.043827, 15.670114], [8.48561, 7.659841, 13.260554], [10.302412, 6.076122, 15.971064], [10.302412, 7.944564, 13.804648], [10.302412, 4.191181, 17.878411], [8.48561, 5.912268, 13.503698], [8.48561, 7.797209, 11.596351], [10.302412, 8.211345, 16.214208], [8.48561, 7.926623, 15.670114], [8.48561, 11.542638, 13.260554], [10.302412, 9.958919, 15.971064], [10.302412, 11.82736, 13.804648], [10.302412, 8.073977, 17.878411], [8.48561, 9.795064, 13.503698], [8.48561, 11.680005, 11.596351], [10.302412, 12.094141, 16.214208], [8.48561, 11.80942, 15.670114], [8.48561, 15.425434, 13.260554], [10.302412, 13.841715, 15.971064], [10.302412, 0.178971, 13.804648], [10.302412, 11.956774, 17.878411], [8.48561, 13.677861, 13.503698], [8.48561, 15.562802, 11.596351]]}, "relaxed": {"symbols": ["O", "Pt", "O", "O", "Pt", "O", "O", "Pt", "O", "O", "Pt", "O", "O", "Pt", "O", "O", "Pt", "O", "O", "Pt", "O", "O", "Pt", "O", "O", "Pt", "O", "O", "Pt", "O", "O", "Pt", "O", "O", "Pt", "O", "O", "Pt", "O", "O", "Pt", "O", "O", "Pt", "O", "O", "Pt", "O", "O", "Pt", "O", "O", "Pt", "O", "O", "Pt", "O", "O", "Pt", "O", "Mo", "O", "Mo", "O", "O", "O", "O", "O", "Mo", "O", "Mo", "O", "O", "O", "O", "O", "Mo", "O", "Mo", "O", "O", "O", "O", "O", "Mo", "O", "Mo", "O", "O", "O", "O", "O", "Mo", "O", "Mo", "O", "O", "O", "O", "O", "Mo", "O", "Mo", "O", "O", "O", "O", "O", "Mo", "O", "Mo", "O", "O", "O", "O", "O", "Mo", "O", "Mo", "O", "O", "O", "O", "O", "Mo", "O", "Mo", "O", "O", "O", "O", "O", "Mo", "O", "Mo", "O", "O", "O", "O", "O", "Mo", "O", "Mo", "O", "O", "O", "O", "O", "Mo", "O", "Mo", "O", "O", "O", "O", "O"], "cell": [[10.900814, 0.0, 0.0], [0.0, 15.531186, 0.0], [0.0, 0.0, 24.817712]], "positions": [[6.52732, 1.454365, 7.081822], [8.322316, 1.457528, 8.042632], [7.388201, 3.011128, 8.952987], [3.791471, -0.093524, 7.059912], [5.596731, -0.093701, 8.006271], [4.680327, 1.468943, 8.922571], [6.534775, 4.558758, 7.063643], [8.322656, 4.563646, 8.0352], [7.386399, 6.11817, 8.944754], [3.785914, 3.012787, 7.050868], [5.598605, 3.013572, 7.989248], [4.68343, 4.577915, 8.893079], [1.048064, 1.456957, 7.094258], [2.875682, 1.45996, 7.994192], [1.977194, 3.010527, 8.939117], [9.243066, -0.094936, 7.120411], [0.149365, -0.094288, 8.046394], [10.134542, 1.460812, 8.985471], [6.537108, 7.674953, 7.058285], [8.322797, 7.6721, 8.033219], [7.388074, 9.225036, 8.949651], [3.778955, 6.118643, 7.038467], [5.600428, 6.118789, 7.966966], [4.684176, 7.665422, 8.88395], [1.045348, 4.563373, 7.091213], [2.872205, 4.566513, 7.988423], [1.973587, 6.118049, 8.940244], [9.241899, 3.009005, 7.114676], [0.147829, 3.011533, 8.041784], [10.132895, 4.566747, 8.978324], [6.531073, 10.784287, 7.075074], [8.32282, 10.779627, 8.040548], [7.388385, 12.332524, 8.957326], [3.782486, 9.224913, 7.0456], [5.600019, 9.223392, 7.978557], [4.682637, 10.764532, 8.911162], [1.04422, 7.672748, 7.091096], [2.871141, 7.67096, 7.986769], [1.975249, 9.225203, 8.941457], [9.240981, 6.117449, 7.108862], [0.146085, 6.118114, 8.037821], [10.132275, 7.670566, 8.977013], [6.525327, 13.885421, 7.086644], [8.322181, 13.884508, 8.044809], [7.387793, 15.43658, 8.95833], [3.789786, 12.329289, 7.057905], [5.597763, 12.329672, 8.001428], [4.679328, 13.880819, 8.930351], [1.047406, 10.780265, 7.094601], [2.874361, 10.776317, 7.993708], [1.980111, 12.333535, 8.938479], [9.241746, 9.22768, 7.112448], [0.147062, 9.22506, 8.040805], [10.134174, 10.77594, 8.983546], [1.048345, 13.884608, 7.095211], [2.876794, 13.883543, 7.994968], [1.98153, 15.435973, 8.936708], [9.242921, 12.333183, 7.119182], [0.149008, 12.331441, 8.045719], [10.134851, 13.883817, 8.988402], [2.946371, 0.513163, 16.110936], [1.12909, 0.214416, 15.555861], [1.121338, 3.831148, 13.135941], [2.944214, 2.249124, 15.872934], [2.941633, 4.123553, 13.693904], [2.953068, 0.365278, 17.76993], [1.120807, 2.095596, 13.366108], [1.098512, 3.998055, 11.477226], [2.940831, 4.395795, 16.111134], [1.125499, 4.096558, 15.548699], [1.123944, 7.710104, 13.130252], [2.943318, 6.131589, 15.874338], [2.93966, 8.007222, 13.703137], [2.937691, 4.245892, 17.770148], [1.126734, 5.975981, 13.37434], [1.124075, 7.853422, 11.469057], [2.939222, 8.279661, 16.110301], [1.124072, 7.977523, 15.554134], [1.117001, 11.585298, 13.144362], [2.943357, 10.015671, 15.875683], [2.935935, 11.8939, 13.688869], [2.943426, 8.127992, 17.76934], [1.126739, 9.849486, 13.382955], [1.064485, 11.721568, 11.484883], [2.944823, 12.163001, 16.110043], [1.127745, 11.861192, 15.560628], [1.113625, 15.472851, 13.149669], [2.943418, 13.898881, 15.872031], [2.937503, 0.241081, 13.680852], [2.957803, 12.015241, 17.769161], [1.11726, 13.73474, 13.368863], [1.036406, 0.108048, 11.494011], [6.573401, 0.513512, 16.113636], [4.760264, 0.211512, 15.544591], [4.761357, 3.812806, 13.150274], [6.574686, 2.249336, 15.875285], [6.577757, 4.122586, 13.703106], [6.56459, 0.365982, 17.772659], [4.758902, 2.077974, 13.401203], [4.773268, 3.926002, 11.48983], [6.576506, 4.396031, 16.113708], [4.759056, 4.097247, 15.553493], [4.761604, 7.706954, 13.162122], [6.574755, 6.131673, 15.878205], [6.579006, 8.008594, 13.717743], [6.577171, 4.244757, 17.772766], [4.760736, 5.965149, 13.361253], [4.780303, 7.895641, 11.509108], [6.577519, 8.280701, 16.111943], [4.758472, 7.98048, 15.546634], [4.760981, 11.602231, 13.142463], [6.574806, 10.016619, 15.879004], [6.58374, 11.895926, 13.694565], [6.571787, 8.127006, 17.77101], [4.760683, 9.866934, 13.371796], [4.768983, 11.782015, 11.485293], [6.57443, 12.164174, 16.111268], [4.759749, 11.863632, 15.538797], [4.761422, 15.476031, 13.132753], [6.576078, 13.900016, 15.873241], [6.583379, 0.242593, 13.682055], [6.561131, 12.016613, 17.770404], [4.760013, 13.743961, 13.389327], [4.765153, 0.078441, 11.470936], [10.210523, 0.514973, 16.11755], [8.390771, 0.214845, 15.559924], [8.395854, 3.83065, 13.139378], [10.21057, 2.251065, 15.886241], [10.209209, 4.131441, 13.708539], [10.212481, 0.360026, 17.776976], [8.398347, 2.094818, 13.369767], [8.407848, 3.994322, 11.480279], [10.210358, 4.398274, 16.112437], [8.393401, 4.096752, 15.553266], [8.390575, 7.710571, 13.136747], [10.210101, 6.134014, 15.874582], [10.209014, 8.008625, 13.69075], [10.212404, 4.251556, 17.77197], [8.390161, 5.975876, 13.378397], [8.374998, 7.855528, 11.475864], [10.210408, 8.276883, 16.118546], [8.394678, 7.97916, 15.557415], [8.400356, 11.588236, 13.144847], [10.210785, 10.012703, 15.881908], [10.209848, 11.886186, 13.729552], [10.211143, 8.126951, 17.777425], [8.391479, 9.852166, 13.38142], [8.44552, 11.730349, 11.485265], [10.210383, 12.159533, 16.121439], [8.391811, 11.861737, 15.561989], [8.406269, 15.474308, 13.147089], [10.210673, 13.895809, 15.890892], [10.209791, 0.245684, 13.746346], [10.210114, 12.002882, 17.780325], [8.402106, 13.737013, 13.372131], [8.478923, 0.10438, 11.490256]]}}, "run_times": ["relaxation in r²SCAN+rVV10, in our DFT code (156 atoms): 476 s on 16 vCPUs (Intel Xeon).", "single point in r²SCAN+rVV10, in our DFT code, 3 runs (60 to 156 atoms): 35 to 185 s each on 16 vCPUs (AMD EPYC, Intel Xeon)."]}